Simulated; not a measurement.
{"formula": "RbTaTe3", "space_group": "P6_3/mmc", "property": "orbital make-up of the electronic states", "method": {"name": "r²SCAN+rVV10, with Löwdin's projections of the states", "program": "our DFT code", "known_error": "In our tests on 61 crystals, our DFT code and VASP agreed within 0.05 eV on a centre and 1 point on a share nine times in ten, but another choice of orbitals often changes a share by 10 to 60% of itself, and typically moves a centre by 0.1 eV, or by 0.3 for an early metal's d and 0.7 for a metal's p."}, "notes": ["Our DFT code projects the states on free atoms' orbitals, made orthogonal by Löwdin's method, and our own script averages over energy, so counts and shares are approximate.", "A shell's centre is the mean energy of the middle 80% of its filled states, over all its element's atoms, and its marks are the means around their 10% and 90% points. Its count includes its share of the bonds, so a formally empty shell has one too.", "Energies are from the Fermi level, and states are counted down to −17 eV. A shell may have gaps between its marks, so its centre is a mean and needn't be a level. Weight in a distant band can pull a mark far out, and the centre too.", "Densities of states are of both spins, and are converged to about 5%, except beside narrow peaks and in dips. Those at the Fermi level are averaged over about 0.1 eV, so beside a steep edge they take in its tail.", "The empty d shell of Rb isn't projected on, though those of Ca, Sr and Ba are. So the other atoms' figures take in part of that weight, and can read up to about a fifth higher than they would beside one of those three.", "The rest of the states lies in shells that aren't named, such as most elements' outer s, or in no orbital, as between the atoms. Most metals' empty p shells aren't projected on, so their neighbours' counts and shares take in part of that weight.", "These states are calculated without spin–orbit coupling, which would split Rb 4p, Ta 5d and Te 5p."], "structure": {"cell": {"a": 7.917, "c": 6.288}, "sites": [["Rb", "2c", "1/3", "2/3", 0.25], ["Ta", "2a", 0, 0, 0], ["Te", "6h", 0.832, 0.664, 0.25]], "relaxed_in": "r²SCAN+rVV10", "starting_structure": "a calculated one, made by putting other elements into a structure from the Materials Project or the Crystallography Open Database and relaxing it with the learned potential PET-OMat"}, "values": {"filled_shells": {"Rb 4p": {"electrons_per_atom": 6.0, "centre_eV": -11.7, "lower_mark_eV": -11.9, "upper_mark_eV": -11.3}, "Ta 5d": {"electrons_per_atom": 3.9, "centre_eV": null, "lower_mark_eV": null, "upper_mark_eV": -1.3}, "Te 5s": {"electrons_per_atom": 1.8, "centre_eV": -11.02, "lower_mark_eV": -12.0, "upper_mark_eV": -8.1}, "Te 5p": {"electrons_per_atom": 4.5, "centre_eV": -2.53, "lower_mark_eV": -4.4, "upper_mark_eV": -0.5}}, "states_at_the_fermi_level_per_eV_per_atom": 0.39, "mean_states_per_eV_per_atom_in_ranges_from_the_fermi_level": {"−1.5 to 0 eV": 0.56, "−0.3 to 0 eV": 0.48, "0 to 0.3 eV": 0.33, "0 to 1.5 eV": 0.63}, "shares_at_the_fermi_level_percent": {"Te 5p": 90, "Ta 5d": 7, "the rest": 2}, "states_at_the_fermi_level_per_eV_per_atom_of_its_element": {"Ta 5d": 0.13, "Te 5s": 0.002, "Te 5p": 0.58}}, "ground_state": {"method": "r²SCAN+rVV10", "program": "our DFT code", "energy_above_hull_meV_per_atom": 17, "magnetic_order": "none"}, "notes_on_the_results": {"notes": ["Part of Ta 5d lies far down, among the s bands, which pull its lower mark down to −7.6 eV, and can pull its centre too, which comes out at −3.09 eV, so neither is given as a value.", "Within 1.5 eV of the Fermi level the density of states, per eV and atom and averaged over about 0.1 eV, is highest (1.57) at +1.25 eV. It stays above half of that from +0.88 to +1.43 eV. Within 1.5 eV of the Fermi level it is lowest (0.18) at +0.55 eV.", "The remaining notes are on the crystal's structure and ground state.", "The crystal's relaxation began in space group P6_3mc with 10 atoms in the primitive cell, and ended within 0.03 Å of the higher symmetry of space group P6_3/mmc.", "The crystal lies 17 meV per atom above another structure of this formula, one from our own calculations in space group C222_1."]}, "run_times": {"this_property": ["Our DFT code, r²SCAN+rVV10 single point with density of states (10 atoms, 150 k-points, 1,100-point k-mesh for the density of states): 53 s on 16 vCPUs (Intel Xeon)."]}}